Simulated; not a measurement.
{"material": "amorphous In₆₄Sn₃₆ oxide", "nominal_atomic_percent": {"In": 23.88, "O": 62.69, "Sn": 13.43}, "how_its_cells_were_made": "The learned potential PET-MAD-S 1.6 cooled 6 melts of about 100 atoms (starting temperature 3600 to 4000 K) at 80 to 89 K/ps, with its pressure corrected to DFT's, to 45% of their starting temperature, and then to 300 K in a few ps. VASP, in r²SCAN+rVV10 without spin, then relaxed each glass's atoms and volume at 0 K. Springs kept the hot anions from pairing. So fast a quench leaves more disorder than a real glass has, and the composition may really crystallise or unmix.", "cell": "Number 4 of 6. One cell's values scatter about the glass's.", "atoms_in_the_cell": {"In": 24, "O": 64, "Sn": 14}, "structure": {"method": "A learned potential's quench, last relaxed in r²SCAN+rVV10 by our DFT code.", "cubic_cell_side_angstrom": 10.939, "positions_angstrom": {"In": [[0.87, 0.5, 2.48], [7.53, 8.53, 10.33], [10.71, 8.83, 8.34], [10.91, 10.21, 5.47], [0.21, 6.49, 4.1], [9.21, 5.54, 9.6], [6.8, 3.39, 2.91], [10.1, 0.25, 10.43], [4.93, 4.35, 10.44], [1.35, 5.72, 9.5], [6.68, 1.25, 10.69], [1.83, 2.84, 10.6], [9.67, 2.49, 8.4], [4.64, 1.06, 5.09], [5.75, 6.47, 2.18], [0.59, 8.4, 0.89], [2.41, 5.44, 1.69], [3.92, 3.88, 7.55], [9.33, 2.25, 4.55], [10.48, 5.16, 6.86], [1.81, 1.16, 7.46], [8.75, 9.81, 2.7], [3.98, 5.43, 4.6], [2.72, 10.72, 10.66]], "O": [[6.51, 5.35, 6.61], [10.61, 6.71, 8.46], [4.79, 0.4, 0.85], [3.06, 1.91, 3.85], [4.28, 10.03, 4.14], [5.67, 1.61, 3.26], [2.5, 7.19, 8.57], [4.58, 8.37, 6.78], [9.41, 9.66, 6.79], [3.38, 3.61, 1.0], [10.89, 2.04, 0.33], [5.0, 4.54, 3.03], [10.36, 10.28, 1.42], [6.22, 10.54, 6.16], [7.57, 5.5, 2.98], [9.49, 0.19, 4.14], [6.8, 9.42, 3.35], [4.47, 8.2, 2.29], [3.77, 5.71, 6.58], [10.65, 3.56, 5.52], [1.17, 9.85, 3.82], [2.7, 1.41, 9.36], [1.51, 7.24, 2.59], [3.63, 0.33, 6.82], [5.45, 8.69, 10.87], [0.31, 2.43, 3.1], [7.68, 3.65, 5.0], [6.55, 9.02, 8.35], [0.06, 4.15, 8.79], [8.59, 4.21, 7.87], [10.9, 0.87, 8.44], [0.86, 4.57, 0.51], [0.85, 1.13, 5.58], [0.75, 9.68, 10.06], [2.13, 4.71, 3.77], [8.83, 4.69, 0.5], [5.7, 6.84, 4.29], [3.12, 7.49, 4.7], [10.32, 5.18, 2.7], [7.23, 7.81, 6.01], [9.68, 7.89, 3.01], [6.23, 0.54, 8.74], [5.94, 2.93, 0.81], [3.6, 9.47, 9.27], [7.36, 7.44, 1.21], [2.98, 4.31, 9.4], [8.23, 1.62, 6.93], [4.4, 6.03, 0.66], [7.77, 6.86, 9.07], [8.67, 2.59, 2.51], [9.93, 7.25, 0.16], [5.72, 3.49, 8.68], [1.25, 9.08, 6.81], [5.08, 6.34, 9.09], [1.07, 6.28, 5.97], [8.91, 9.79, 9.32], [9.42, 6.21, 5.37], [7.44, 10.37, 0.88], [2.12, 7.03, 0.09], [5.18, 2.84, 6.1], [2.28, 3.08, 6.61], [2.35, 1.29, 1.22], [2.27, 9.62, 1.45], [8.55, 1.64, 9.96]], "Sn": [[7.84, 10.61, 7.61], [10.21, 3.5, 1.54], [2.59, 7.47, 6.63], [3.9, 7.57, 10.13], [5.65, 9.71, 1.68], [1.51, 2.95, 4.73], [5.73, 8.82, 5.01], [6.3, 7.06, 7.7], [4.87, 10.18, 7.89], [9.0, 6.41, 1.76], [4.1, 2.07, 2.04], [6.93, 3.34, 6.97], [7.53, 5.96, 4.98], [2.79, 8.81, 3.25]]}}, "density": {"method": "The volume that VASP's r²SCAN+rVV10 gave after the learned potential's quench.", "known_error": "It was 4% from the measured density (root mean square) in 45 oxide glasses and dense films.", "g_per_cm3": 6.9}, "thermal_conductivity": {"method": "Calculated by the harmonic theory of Allen and Feldman, in r²SCAN+rVV10 without spin, by our plane-wave PAW DFT code. That relaxed the cell's atoms again at its volume, to 0.003 eV/Å, and found its force constants by perturbation theory, at 500 eV and Γ. They were interpolated to 4×4×4 wavevectors, with the long-ranged forces of the Born charges. A mode's diffusivity sums its couplings to the others by the heat flux, and we gave that sum's delta function a Gaussian's standard deviation of 1 meV, which is four spacings of the lower half of the modes. The modes have Bose–Einstein statistics, and the structure is frozen at every temperature. Anharmonicity, the long free paths of sound waves, any electrons' heat and a film's interfaces are left out.", "known_error": "It usually reads low, and it failed its check on films. For about 55 bulk oxide glasses at room temperature, it gave a median 0.8 of the measured value, and 0.65 to 1.1 for eight in ten. About a quarter of those were measured as diffusivities, which we multiplied by our own heat capacities. For 19 oxide and nitride films the median was 0.8 too, but that range was 0.5 to 1.6, and it predicted the changes between one laboratory's films no better than assuming none. In–Zn and In–Ga–Zn oxides read 0.45 to 0.75, and no oxide of Hf or Zr could be checked. Other temperatures are nearly unchecked, and the cold values can be much lower still, as Si₃N₄'s was at 100 K.", "at_300_k_w_per_m_k": 0.853, "along_x_y_and_z_at_300_k_w_per_m_k": [0.866, 0.82, 0.874], "by_temperature_w_per_m_k": {"100 K": 0.464, "150 K": 0.618, "200 K": 0.726, "250 K": 0.801, "300 K": 0.853, "400 K": 0.916, "500 K": 0.95, "600 K": 0.97}}, "dielectric_response": {"method": "Perturbation theory in r²SCAN+rVV10 by our DFT code, on a shifted 2×2×2 mesh, with the ions' part from the harmonic modes at Γ. One soft mode can dominate that part in a cell.", "known_error": "These weren't themselves checked against measurements. In 356 oxide cells both constants were a median 2% above those of a method in VASP, whose static constant erred by about 25% against measured oxides. That one was 1.6 to 1.8 times too high for five of nine films with much La or Zr, and only 0.4 to 0.6 of the four highest measured constants, those of Nb₂O₅, SrTa₂O₆, LaLuO₃ and a bismuth borate.", "electronic_dielectric_constant": 4.47, "static_dielectric_constant": 17.4, "mean_born_charges_e": {"In": 3.31, "O": -2.14, "Sn": 4.12}}, "run_times": ["r²SCAN+rVV10 relaxation, perturbation theory with a field and Allen–Feldman sums in our DFT code (102 atoms): 755 s on 16 vCPUs (AMD EPYC)."]}